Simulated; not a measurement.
{"formula": "Nb2GeB", "space_group": "P6_3/mmc", "property": "orbital make-up of the electronic states", "method": {"name": "r²SCAN, with Löwdin's projections of the states", "program": "our DFT code", "known_error": "In our tests on 61 crystals, our DFT code and VASP agreed within 0.05 eV on a centre and 1 point on a share nine times in ten, but another choice of orbitals often changes a share by 10 to 60% of itself, and typically moves a centre by 0.1 eV, or by 0.3 for an early metal's d and 0.7 for a metal's p."}, "notes": ["Our DFT code projects the states on free atoms' orbitals, made orthogonal by Löwdin's method, and our own script averages over energy, so counts and shares are approximate.", "A shell's centre is the mean energy of the middle 80% of its filled states, over all its element's atoms, and its marks are the means around their 10% and 90% points. Its count includes its share of the bonds, so a formally empty shell has one too.", "Energies are from the Fermi level, and states are counted down to −17 eV. A shell may have gaps between its marks, so its centre is a mean and needn't be a level. Weight in a distant band can pull a mark far out, and the centre too.", "Densities of states are of both spins, and are converged to about 5%, except beside narrow peaks and in dips. Those at the Fermi level are averaged over about 0.1 eV, so beside a steep edge they take in its tail.", "The rest of the states lies in shells that aren't named, such as most elements' outer s, or in no orbital, as between the atoms. Most metals' empty p shells aren't projected on, so their neighbours' counts and shares take in part of that weight."], "structure": {"cell": {"a": 3.288, "c": 12.734}, "sites": [["Nb", "4f", "1/3", "2/3", 0.5979], ["Ge", "2c", "1/3", "2/3", 0.25], ["B", "2a", 0, 0, 0]], "relaxed_in": "r²SCAN", "starting_structure": "a calculated one from the Open Quantum Materials Database"}, "values": {"filled_shells": {"Nb 4d": {"electrons_per_atom": 4.2, "centre_eV": -2.73, "lower_mark_eV": -6.6, "upper_mark_eV": -0.6}, "Ge 4s": {"electrons_per_atom": 1.3, "centre_eV": -8.73, "lower_mark_eV": -10.5, "upper_mark_eV": -5.3}, "Ge 4p": {"electrons_per_atom": 2.7, "centre_eV": -2.91, "lower_mark_eV": -6.0, "upper_mark_eV": -1.1}, "B 2p": {"electrons_per_atom": 2.4, "centre_eV": -2.94, "lower_mark_eV": -4.7, "upper_mark_eV": -1.8}}, "states_at_the_fermi_level_per_eV_per_atom": 0.48, "mean_states_per_eV_per_atom_in_ranges_from_the_fermi_level": {"−1.5 to 0 eV": 0.38, "−0.3 to 0 eV": 0.49, "0 to 0.3 eV": 0.43, "0 to 1.5 eV": 0.39}, "shares_at_the_fermi_level_percent": {"Nb 4d": 80, "Ge 4p": 15, "B 2p": 3, "the rest": 2}, "states_at_the_fermi_level_per_eV_per_atom_of_its_element": {"Nb 4d": 0.77, "Ge 4s": 0.008, "Ge 4p": 0.28, "B 2p": 0.067}}, "ground_state": {"method": "r²SCAN", "program": "our DFT code", "energy_above_hull_meV_per_atom": 101, "magnetic_order": "none"}, "notes_on_the_results": {"notes": ["Within 1.5 eV of the Fermi level the density of states, per eV and atom and averaged over about 0.1 eV, is highest (0.56) at the lower end of that range. Within 1.5 eV of the Fermi level it is lowest (0.27) at −1.10 eV."]}, "run_times": {"this_property": ["Our DFT code, r²SCAN single point with density of states (8 atoms, 432 k-points, 3,174-point k-mesh for the density of states): 55 s on 4 vCPUs (Intel Xeon)."]}}